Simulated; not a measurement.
{"formula": "TiFe6Ge", "space_group": "P4/mmm", "property": "electric field gradients and quadrupole couplings", "method": {"name": "r²SCAN", "program": "dft", "known_error": "In our tests on 74 crystals, none a known magnet or with a U, 83 quadrupole couplings lay typically 10% from the measured ones, but small ones can be far off, and in four salts with nearly degenerate d orbitals Fe's Mössbauer splittings were mostly 1.6 to 3 times too large."}, "notes": ["The gradients are for atoms at rest. Vzz is the tensor's principal value of largest size. A coupling is the size of eQVzz/h, for the isotope's tabulated quadrupole moment Q (Stone, IAEA, INDC(NDS)-0833, 2021). A site's number counts its element's sites in the structure's order.", "The gradients are those of the magnetic state, whose order, uneven filling of the orbitals or slight distortion can give a site a gradient or an asymmetry that the structure's symmetry forbids. Where it makes a site's atoms differ, the largest is given. An NQR line leaves out the hyperfine field of that order, which would split it.", "The remaining notes are on the crystal's structure and ground state.", "r²SCAN puts the magnetic metals Cr, Fe and Co too low in energy beside many of their compounds, so one that has been made can seem unstable, most of all where that element is among its competing phases.", "r²SCAN can give a metal moments that are too large, or that the real one lacks, and can choose the wrong order."], "caution": "Some of these results are doubtful; see the notes after them.", "structure": {"cell": {"a": 4.131, "c": 5.777}, "sites": [["Ti", "1a", 0, 0, 0], ["Fe", "1b", 0, 0, 0.5], ["Fe", "1c", 0.5, 0.5, 0], ["Fe", "4i", 0, 0.5, 0.2515], ["Ge", "1d", 0.5, 0.5, 0.5]], "relaxed_in": "r²SCAN", "starting_structure": "a calculated one from the Open Quantum Materials Database"}, "values": {"sites": {"Ti": {"Vzz_1e21_V_per_m2": -0.55, "asymmetry": 0.0, "Vzz_axis": "along c", "isotope": "49Ti", "quadrupole_coupling_size_MHz": 3.26, "highest_NQR_line_MHz": 0.698}, "Fe1": {"Vzz_1e21_V_per_m2": -3.4, "asymmetry": 0.0}, "Fe2": {"Vzz_1e21_V_per_m2": 4.25, "asymmetry": 0.0}, "Fe3": {"Vzz_1e21_V_per_m2": 1.4, "asymmetry": 0.71}, "Ge": {"Vzz_1e21_V_per_m2": 1.28, "asymmetry": 0.0, "isotope": "73Ge", "quadrupole_coupling_size_MHz": 6.06, "highest_NQR_line_MHz": 1.01}}}, "ground_state": {"method": "r²SCAN", "program": "dft", "energy_above_hull_meV_per_atom": 96, "magnetic_order": "ferrimagnetic"}, "notes_on_the_results": {"notes": ["At Fe1, Fe2, Fe3 and Ge, a coarser mesh of k-points may change the gradient by up to a quarter, or by 0.04 × 10²¹ V/m² where it is small."]}, "run_times": {"this_property": ["r²SCAN single point with electric field gradients, 2 runs (8 atoms, spin-polarised): 24 s (1,936 k-points) and 42 s (3,920 k-points) on 16 vCPUs (AMD EPYC)."]}}